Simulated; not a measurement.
{"formula": "Sr2CaO3", "space_group": "P-3m1", "property": "large polarons", "method": {"name": "r²SCAN, by Fröhlich's model and Feynman's solution of it, from the band masses, the Born charges and the vibrations at Γ", "program": "dft", "known_error": "In our tests on six simple semiconductors and halides, the electrons' coupling lay within 20% of the value that follows from measurements in five (listed by Devreese, arXiv:cond-mat/0004497) and was half of it in CuCl (whose measured phonon we took from memory), and holes, edges of d or f bands and compounds of Pb, Bi or Po weren't tested."}, "notes": ["Masses are in electron masses, at the polar phonons' energy from each band edge, and α is the Fröhlich coupling. The model leaves out short-range forces, which can trap a carrier whatever its α.", "The remaining notes are on the crystal's structure and ground state.", "The gap in r²SCAN is typically 20 to 30% too narrow, by our tests."], "values": {"electron_frohlich_coupling": 2.49, "electron_polaron_binding_meV": 159, "electron_polaron_mass_m_e": 0.92, "hole_frohlich_coupling": 4.21, "hole_polaron_binding_meV": 276, "hole_polaron_mass_m_e": 4.1, "mean_longitudinal_polar_phonon_meV": 62}, "structure": {"cell": {"a": 3.561, "c": 8.746}, "sites": [["Sr", "2d", "1/3", "2/3", 0.327], ["Ca", "1a", 0, 0, 0], ["O", "1b", 0, 0, 0.5], ["O", "2d", "1/3", "2/3", 0.8459]], "relaxed_in": "r²SCAN", "starting_structure": "a calculated one from the Open Quantum Materials Database"}, "ground_state": {"method": "r²SCAN", "program": "dft", "energy_above_hull_meV_per_atom": 25, "magnetic_order": "none"}, "notes_on_the_results": {"notes": ["ε∞ is 3.53 and ε₀ is 16.4, and 1/ε∞ − 1/ε₀, as a mean over directions, is 0.222. The longitudinal polar modes that screen most lie at about 62 meV.", "Electrons, at M: the conductivity mass is 0.53, and α uses ⟨√m⟩² = 0.57. Summed over the polar modes, α is 2.49, and with a mean phonon of 62 meV the length √(ħ/2mω) is 10.4 Å. The polaron is bound by 159 meV, and its mass is 0.92. By direction and band, the masses run from about 0.41 to 1.2 or more, so one mass stands for them only roughly.", "Holes, at Γ: the conductivity mass is 1.4, and α uses ⟨√m⟩² = 1.6, over 3 bands. Summed over the polar modes, α is 4.21, and with a mean phonon of 62 meV the length √(ħ/2mω) is 6.1 Å. The polaron is bound by 276 meV, and its mass is 4.1. The bands' mixing, which is left out, would make the polaron heavier. By direction and band, the masses run from about 0.41 to 3.3 or more, so one mass stands for them only roughly."]}, "run_times": {"this_property": ["r²SCAN DFPT Γ-point phonons, permittivity and Born charges with their ground state (6 atoms, 144 k-points, further k-points of its own for the field's response): 26 s on 4 vCPUs (AMD EPYC).", "r²SCAN single point with band energies, 2 runs (6 atoms, 144 k-points): 6 s (bands at 56 k-points) and 7 s (bands at 98 k-points) on 4 vCPUs (AMD EPYC).", "Together these used 2.6 vCPU-minutes."]}}